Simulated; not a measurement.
{"formula": "ZnAuF6", "space_group": "P2_1/c", "property": "orbital make-up of the electronic states", "method": {"name": "r²SCAN, with Löwdin's projections of the states", "program": "our DFT code", "known_error": "In our tests on 61 crystals, our DFT code and VASP agreed within 0.05 eV on a centre and 1 point on a share nine times in ten, but another choice of orbitals often changes a share by 10 to 60% of itself, and typically moves a centre by 0.1 eV, or by 0.3 for an early metal's d and 0.7 for a metal's p."}, "notes": ["Our DFT code projects the states on free atoms' orbitals, made orthogonal by Löwdin's method, and our own script averages over energy, so counts and shares are approximate.", "A shell's centre is the mean energy of the middle 80% of its filled states, over all its element's atoms, and its marks are the means around their 10% and 90% points. Its count includes its share of the bonds, so a formally empty shell has one too.", "What a shell has below the lowest energy that is counted, as in the 2s bands of N, O and F, is left out, so its count can be short.", "In our tests against measurement (in arXiv:1505.05245 and arXiv:2007.11150), r²SCAN put the d states of Zn and Cd 1.6 to 3.2 eV too high.", "Energies are from the valence-band top, and states are counted down to −12 eV, or −17 for Zn 3d. A shell may have gaps between its marks, so its centre is a mean and needn't be a level. Weight in a distant band can pull a mark far out, and the centre too.", "The shares of the highest filled and the lowest empty state are means over any states that are degenerate with them. Those within 0.3 eV can differ, since a flatter band nearby can outweigh that state.", "The rest of the states lies in shells that aren't named, such as most elements' outer s, or in no orbital, as between the atoms. Most metals' empty p shells aren't projected on, so their neighbours' counts and shares take in part of that weight.", "These states are calculated without spin–orbit coupling, which would split Au 5d.", "The remaining notes are on the crystal's structure and ground state.", "r²SCAN can choose the wrong magnetic order, or give one to a crystal that really has none."], "caution": "The crystal's structure or ground state is in some doubt; see the notes after the results.", "values": {"filled_shells": {"Zn 3d": {"electrons_per_atom": 9.9, "centre_eV": -4.16, "lower_mark_eV": -5.7, "upper_mark_eV": -2.0}, "Au 5d": {"electrons_per_atom": 8.3, "centre_eV": -4.73, "lower_mark_eV": -7.4, "upper_mark_eV": -1.3}, "F 2p": {"electrons_per_atom": 5.6, "centre_eV": -3.53, "lower_mark_eV": -6.4, "upper_mark_eV": -1.6}}, "shares_within_0.3_eV_of_the_valence_band_top_percent": {"F 2p": 54, "Au 5d": 37, "Zn 3d": 4, "the rest": 4}, "shares_within_0.3_eV_of_the_conduction_band_bottom_percent": {"F 2p": 47, "Au 5d": 46, "Zn 3d": 1, "the rest": 5}, "shares_of_the_highest_filled_state_percent": {"F 2p": 54, "Au 5d": 35, "Zn 3d": 6, "the rest": 5}, "shares_of_the_lowest_empty_state_percent": {"F 2p": 46, "Au 5d": 45, "Zn 3d": 1, "the rest": 9}}, "structure": {"cell": {"a": 5.245, "b": 5.422, "c": 9.04, "beta": 123.32}, "sites": [["Zn", "2a", 0, 0, 0], ["Au", "2d", 0.5, 0, 0.5], ["F", "4e", 0.0963, 0.2009, 0.4319], ["F", "4e", 0.2749, 0.6915, 0.4404], ["F", "4e", 0.3783, 0.0433, 0.2552]], "relaxed_in": "r²SCAN", "starting_structure": "a calculated one from the Alexandria database"}, "ground_state": {"method": "r²SCAN", "program": "our DFT code", "energy_above_hull_meV_per_atom": 55, "magnetic_order": "antiferromagnetic"}, "notes_on_the_results": {"notes": ["The remaining notes are on the crystal's structure and ground state.", "Without a U, the gap in r²SCAN of a compound with moments on an open d shell can be several times too narrow."]}, "run_times": {"this_property": ["Our DFT code, r²SCAN single point with density of states (32 atoms, 4×4×4 k-mesh, 8×8×8 k-mesh for the density of states, spin-polarised): 8.6 min on 16 vCPUs (AMD EPYC)."]}}